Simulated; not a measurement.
{"formula": "NbRuPtGa", "space_group": "I-4m2", "property": "electric field gradients and quadrupole couplings", "method": {"name": "r²SCAN", "program": "dft", "known_error": "These runs use's own PAW data, which differ from the ground state's."}, "notes": ["The gradients are for atoms at rest. Vzz is the tensor's principal value of largest size. A coupling is the size of eQVzz/h, for the isotope's tabulated quadrupole moment Q (Stone, IAEA, INDC(NDS)-0833, 2021).", "Spin–orbit coupling is left out, which can move the gradients at and beside Pt. In our tests it moved some heavy elements' by next to nothing, and Bi's in Bi₂Se₃ by over half.", "We haven't compared a gradient at Pt with measurement, so the known error doesn't cover it."], "caution": "Some of these results are doubtful; see the notes after them.", "structure": {"cell": {"a": 4.016, "c": 7.488}, "sites": [["Nb", "2a", 0, 0, 0], ["Ru", "2c", 0, 0.5, 0.25], ["Pt", "2d", 0, 0.5, 0.75], ["Ga", "2b", 0, 0, 0.5]], "relaxed_in": "r²SCAN", "starting_structure": "a calculated one from the Alexandria database"}, "values": {"sites": {"Nb": {"Vzz_1e21_V_per_m2": -2.77, "asymmetry": 0.0, "isotope": "93Nb", "quadrupole_coupling_size_MHz": 21.5, "highest_NQR_line_MHz": 3.58}, "Ru": {"Vzz_1e21_V_per_m2": -2.37, "asymmetry": 0.0, "isotope": "101Ru", "quadrupole_coupling_size_MHz": 26.3, "highest_NQR_line_MHz": 7.9}, "Pt": {"Vzz_1e21_V_per_m2": 4.11, "asymmetry": 0.0, "Vzz_axis": "along c"}, "Ga": {"Vzz_1e21_V_per_m2": 3.29, "asymmetry": 0.0, "isotope": "69Ga", "quadrupole_coupling_size_MHz": 13.6, "highest_NQR_line_MHz": 6.8}}}, "ground_state": {"method": "r²SCAN", "program": "dft", "energy_above_hull_meV_per_atom": 89, "magnetic_order": "none"}, "notes_on_the_results": {"notes": ["By Löwdin's projections in the DFT code, Pt's d orbitals hold 8.85 electrons, and dxy + dx²−y² − (dxz + dyz)/2 − dz² is −0.08, with z along the axis of Vzz. These counts move charge from anions to cations, so they compare only between sites with like neighbours, and to about 0.03 electron. A positive imbalance makes Vzz more positive, but uneven p orbitals, which aren't counted, often outweigh it.", "The gradient at Pt is what is left of large parts that cancel.", "At Nb, Ru and Ga, a coarser mesh of k-points may change the gradient by up to a quarter, or by 0.04 × 10²¹ V/m² where it is small."]}, "run_times": {"this_property": ["r²SCAN single point with electric field gradients (4 atoms, 18,000 k-points): 2.1 min on 4 vCPUs (Intel Xeon).", "r²SCAN single point with electric field gradients on a coarser k-mesh as a check (4 atoms, 6,400 k-points): 70 s on 4 vCPUs (Intel Xeon).", "r²SCAN single point (4 atoms, 3,456 k-points): 19 s on 4 vCPUs (AMD EPYC).", "Together these used 14 vCPU-minutes."]}}